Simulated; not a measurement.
{"formula": "CaMgCrO4F", "space_group": "C2/c", "property": "relaxed structure and formation energy", "method": {"name": "r²SCAN+U (U = 1 eV on Cr)", "program": "dft", "known_error": "On oxides and halides with a U in our tests, it missed measured formation enthalpies by 0.03 eV per atom and volumes by 1% on average. Its competing phases and elements may have used one too. Put on one zero, their energies agreed within 0.13 meV per atom in nine of ten, but about one magnetic run in fifty ended in another state."}, "notes": ["A learned potential took the relaxation's first steps, and DFT finished it. No distortion of lower symmetry was looked for, except any that an order of spins or orbitals brings, so the crystal may be unstable against one.", "The hull is built from a list of measured and predicted phases of these elements, in the same method. Most of those were relaxed by a learned potential and then loosely by DFT, which in a few left the potential's cell as it was.", "The energies of the metals with a U, and of O₂, F₂ and Cl₂, each have a shift that is fitted to measured formation enthalpies.", "In our tests on fluorides of Cr and Co, the method favoured the metal's higher valence by about 0.2 eV per metal atom, which bears on the energy above the hull.", "A label such as O1 counts that element's sites, in the structure's order.", "Our list of phases has no other structure of this formula, so none was compared.", "r²SCAN+U can choose the wrong magnetic order, or give one to a crystal that really has none."], "caution": "Some of these results are doubtful; see the notes after them.", "values": {"formation_energy_eV_per_atom": -2.84, "energy_above_hull_meV_per_atom": 51, "band_gap_eV": 0.71, "gap_is_direct": false, "least_direct_gap_eV": 0.81, "density_g_per_cm3": 3.4, "volume_Å3_per_atom": 12.17, "magnetic_order": "antiferromagnetic", "kind_of_order_is_decided_in_this_method": false, "net_moment_μB_per_formula_unit": 0.0, "dimensions_of_bonding": 3, "is_polar": false, "nearest_neighbours_Å": {"Cr–O": 1.69, "Mg–F": 1.91, "Ca–F": 2.25}, "neighbours": {"Ca": "1 F at 2.25 Å, 8 O (6 at 2.41 to 2.66 and 2 at 3.13 Å) and 1 Cr at 3.10 Å", "Mg": "2 F at 1.91 Å and 4 O (2 at 2.09 and 2 at 2.10 Å) [MgF₂O₄ octahedron, angles 84 to 96°]", "Cr": "4 O (2 at 1.69 and 2 at 1.71 Å) [CrO₄ tetrahedron, angles 102 to 115°]", "O1": "1 Cr at 1.71 Å, 1 Mg at 2.10 Å and 2 Ca at 2.41 and 2.66 Å", "O2": "1 Cr at 1.69 Å, 1 Mg at 2.09 Å and 2 Ca at 2.42 and 3.13 Å", "F": "2 Mg at 1.91 Å (135° apart) and 1 Ca at 2.25 Å"}, "shortest_distances_of_other_pairs_Å": {"Mg–Cr": 3.39, "Ca–Mg": 3.45, "Mg–Mg": 3.54}, "lowest_mixture_of_other_formulas": [{"formula": "CaCrO4", "space_group": "I4_1/amd", "share_of_atoms": 0.5, "formation_energy_eV_per_atom": -2.456, "structure_is_from": "the Materials Project"}, {"formula": "MgO", "space_group": "Fm-3m", "share_of_atoms": 0.167, "formation_energy_eV_per_atom": -3.047, "structure_is_from": "the Materials Project"}, {"formula": "MgCr2O4", "space_group": "Fd-3m", "share_of_atoms": 0.146, "formation_energy_eV_per_atom": -2.621, "structure_is_from": "the Materials Project"}, {"formula": "CaF2", "space_group": "Fm-3m", "share_of_atoms": 0.125, "formation_energy_eV_per_atom": -4.259, "structure_is_from": "the Materials Project"}, {"formula": "MgF2", "space_group": "P4_2/mnm", "share_of_atoms": 0.062, "formation_energy_eV_per_atom": -3.849, "structure_is_from": "the Materials Project"}], "energy_above_that_mixture_meV_per_atom": 51}, "structure": {"cell": {"a": 6.661, "b": 8.969, "c": 7.075, "beta": 112.92}, "sites": [["Ca", "4e", 0, 0.3323, 0.25], ["Mg", "4a", 0, 0, 0], ["Cr", "4e", 0, 0.6777, 0.25], ["O", "8f", 0.1128, 0.212, 0.6205], ["O", "8f", 0.1742, 0.441, 0.922], ["F", "4e", 0, 0.0813, 0.25]], "relaxed_in": "r²SCAN+U (U = 1 eV on Cr)", "before_relaxation": {"source": "a calculated one from the Open Quantum Materials Database", "space_group": "C2/c", "cell": {"a": 6.621, "b": 8.944, "c": 6.999, "beta": 113.08}, "sites": [["Ca", "4e", 0, 0.3332, 0.25], ["Mg", "4a", 0, 0, 0], ["Cr", "4e", 0, 0.6784, 0.25], ["O", "8f", 0.1157, 0.2107, 0.6179], ["O", "8f", 0.175, 0.442, 0.929], ["F", "4e", 0, 0.0818, 0.25]]}}, "notes_on_the_results": {"notes": ["The lowest orders that were compared lie within 1 meV per magnetic atom of each other, so in this method the crystal would order only below about 10 K, if at all, unless other pairs of spins couple more strongly.", "Through its 8 O and 1 F, Ca shares edges with 4 Ca, 4 Mg and 3 Cr, and corners with 2 Mg and 2 Cr. Through its 4 O and 2 F, Mg shares edges with 4 Ca, and corners with 2 Ca, 2 Mg (Mg–F–Mg 135°) and 4 Cr. Through its 4 O, Cr shares edges with 3 Ca, and corners with 2 Ca and 4 Mg.", "The formation energy is relative to fcc Ca, hcp Mg, Cr's fitted energy, O₂'s fitted energy and F₂'s fitted energy.", "The magnetic order is undecided, since the lowest states are too close to rank with confidence.", "The gap depends on the order: in r²SCAN+U and on the same k-points, another state, with a net moment of 1.0 μB per formula unit, has a gap that is 0.27 eV narrower.", "Occupations of the d shells' natural orbitals, out of 1 for each spin, with U = 1 eV on Cr: Cr, majority 0.97, 0.44, 0.42, 0.40, 0.38 and minority 0.39, 0.37, 0.36, 0.33, 0.25.", "The electrons with a U may settle in several states, and this is the lowest that a search found in this cell.", "The band gap is indirect, from the zone-boundary point k = (0.5, 0.5, −0.5) to Γ. The least direct gap lies at a point near k = (0.32, 0, −0.28). Here k is in the reciprocal axes of the conventional cell.", "In our tests on oxides of tetravalent or pentavalent Cr, so narrow a gap in r²SCAN with a U was typically a quarter of HSE06's. So it may be several times too narrow, though the only one that we could set against measurement was too wide."]}, "run_times": {"relaxation_and_ground_state": ["The learned potential PET-OMat, first guess at the structure, which DFT may not use (16 atoms): 15 s on 4 vCPUs (AMD EPYC).", "r²SCAN+U single point, 5 runs (16 atoms): from 11 s (100 k-points, light settings) to 18 s (30 k-points, spin-polarised, light settings) on 4 vCPUs (AMD EPYC), summing to 78 s.", "r²SCAN+U single point, 23 runs (spin-polarised): from 9 s (16 atoms, 144 k-points, light settings) to 34 s (32 atoms, 90 k-points, light settings) on 16 vCPUs (AMD EPYC), summing to 7.0 min.", "r²SCAN+U search for the lowest filling of the orbitals, 2 runs (16 atoms, 18 k-points, spin-polarised, light settings): 16 s to 2.1 min each on 4 vCPUs (AMD EPYC).", "r²SCAN+U relaxation (16 atoms, 100 k-points, spin-polarised, 6 steps): 20 s on 16 vCPUs (AMD EPYC).", "r²SCAN+U single point with band energies, 2 runs (16 atoms, 245 k-points, spin-polarised): 38 s (bands at 39 k-points) and 54 s (bands at 189 k-points) on 16 vCPUs (AMD EPYC).", "Together these used 2.6 vCPU-hours."]}}